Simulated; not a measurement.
{"formula": "In3AlSb4", "space_group": "I-42m", "property": "point defect", "of": {"defect": "In on Al's site"}, "method": {"name": "DD-RSH-CAM supercell at one k-point, with the atoms held where r²SCAN+rVV10 left them after a search in PBEsol, and corrected for its size", "program": "VASP 6.6.1, with our DFT code for the band gap and the permittivities, and pydefect 0.10.1 for the correction", "known_error": "This sort of defect wasn't checked systematically, but donors' levels deeper than 0.1 eV were 0.4 eV from measured ones on average, and anion vacancies' 0.2 eV."}, "notes": ["Charges from +2 to −2 were calculated, in a supercell of 48 atoms whose images lie 12.0 Å apart. There, at one mean-value k-point, away from Γ, VASP relaxed 17 defect structures with PBEsol, and then, with r²SCAN+rVV10, the best at each charge that the defect held. A relaxation stops, often at its first step in the second functional, once it is predicted to gain under 4 meV more in the first or 8 meV in the second, and that gain is counted. One that runs out of steps may have up to 50 meV left. The size correction (after Kumagai and Oba) uses a static permittivity of 15.1 to 15.2 by axis.", "An electron that might trap itself beside it wasn't sought. Only the nearest neighbours are listed, so longer bonds may be left out.", "The remaining notes are on the crystal's structure and ground state.", "Without spin–orbit coupling, a narrow gap in r²SCAN+rVV10 of a compound of Sb, Te, Hg or Tl can be too wide as well as too narrow.", "With spin–orbit coupling a gap in r²SCAN+rVV10 is usually too narrow, so it needn't be nearer the real one than the gap without."], "structure": {"cell": {"a": 6.425, "c": 12.845}, "sites": [["In", "2a", 0, 0, 0], ["In", "4d", 0, 0.5, 0.25], ["Al", "2b", 0, 0, 0.5], ["Sb", "8i", 0.2395, 0.2395, 0.3792]], "relaxed_in": "r²SCAN+rVV10", "starting_structure": "a guess, made by putting other elements into another crystal's structure, and relaxing or resizing it with learned potentials"}, "values": {"host_band_gap_eV": 0.91, "stable_charges": [0], "transition_levels": []}, "ground_state": {"method": "r²SCAN+rVV10", "program": "our DFT code", "energy_above_hull_meV_per_atom": 1, "magnetic_order": "none"}, "notes_on_the_results": {"notes": ["VASP then ran DD-RSH-CAM on one of the defect's structures and on the perfect cell, with the atoms held. Those are the states that were stable in r²SCAN or might become so, and the hybrid hasn't tested any other charge. The valence-band top is the perfect cell's highest level, moved by r²SCAN's step from its k-point to the true top, and the gap of 0.9 eV is DD-RSH-CAM's by our DFT code. These values leave out spin–orbit coupling, which narrows the ground state's gap by 0.22 eV. DD-RSH-CAM's share of exact exchange falls from 100% at short range to 8% at long range, which is the inverse of the crystal's electronic permittivity, and is half way between at 0.4 Å.", "The defect is neutral at every Fermi level, with no level found in the gap. No positive state was found to be stable in the gap. No negative state was found to be stable in the gap.", "Counting from the valence-band top, the study from r²SCAN+rVV10's energies, in HSE06's gap of 0.8 eV, has no level in the gap.", "At a charge of 0, it has 4 Sb at 2.80 Å, where Al had 4 Sb at 2.67 Å."]}, "run_times": {"this_property": ["Our DFT code, r²SCAN DFPT permittivity and Born charges with their ground state (8 atoms, 147 k-points, further k-points of its own for the field's response): 44 s on 16 vCPUs (AMD EPYC).", "Our DFT code, RPA@r²SCAN dielectric matrix at one q-point with its ground state (8 atoms, 4 k-points, 1,106 empty bands, 150 eV screening cutoff): 33 s on 16 vCPUs (AMD EPYC).", "Our DFT code, DD-RSH-CAM single point (8 atoms, 75 k-points): 65 s on 16 vCPUs (AMD EPYC).", "Our DFT code, DD-RSH-CAM's screened stand-in single point with band energies (8 atoms, 75 k-points, bands at 1 k-point): 87 s on 16 vCPUs (AMD EPYC).", "Our DFT code, r²SCAN single point, 2 runs (8 atoms): 7 s (32 k-points) and 11 s (147 k-points) on 4 vCPUs (AMD EPYC).", "Our DFT code, r²SCAN single point with band energies, 3 runs (8 atoms): from 11 s (5×5×5 k-mesh, bands at 3 k-points) to 20 s (5×5×5 k-mesh, bands at 61 k-points) on 4 vCPUs, summing to 48 s.", "Our DFT code, HSE06 single point with band energies (8 atoms, 75 k-points, bands at 1 k-point): 52 s on 16 vCPUs (AMD EPYC).", "Our DFT code, r²SCAN DFPT Γ-point phonons, permittivity and Born charges with their ground state (8 atoms, 147 k-points, further k-points of its own for the field's response): 71 s on 16 vCPUs (AMD EPYC).", "pydefect, finite-size charge corrections, 14 runs: 2 to 3 s each on 4 vCPUs (AMD EPYC), summing to 35 s.", "Its runs, timed or not, include those on the perfect crystal, and the semilocal search for the defect's structures."]}}